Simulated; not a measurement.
{"formula": "VNi3Rh", "space_group": "Cm", "property": "Bader charges", "method": {"name": "r²SCAN, with Bader's analysis of the density", "program": "our DFT code", "known_error": "In our tests on over 100 crystals, our DFT code's and VASP's mean charges of an element differed by 0.01 e in the median, and by about 0.3 e at most, in perchlorates, where our DFT code's match a calculation with all the electrons."}, "notes": ["A Bader charge is not an oxidation state: in a salt it's usually smaller, and in an alloy it also counts how the atoms share the space.", "Our own script averages the atoms' charges, and gives any maximum of the density on a bond between two like atoms of a non-metal or metalloid to those atoms.", "Electrons between the atoms, as in an electride, count as an atom's unless the density has a maximum there.", "The remaining notes are on the crystal's structure and ground state.", "r²SCAN can give a metal moments that are too large, or that the real one lacks, and can choose the wrong order."], "values": {"mean_charges_e": {"V": 1.19, "Ni": -0.18, "Rh": -0.64}, "mean_basin_volumes_Å3": {"V": 9.1, "Ni": 11.2, "Rh": 15.3}}, "structure": {"cell": {"a": 8.011, "b": 3.562, "c": 5.662, "beta": 134.02}, "sites": [["V", "2a", 0, 0, 0], ["Ni", "2a", 0.1895, 0, 0.5801], ["Ni", "2a", 0.4025, 0, 0.2051], ["Ni", "2a", 0.7939, 0, 0.3976], ["Rh", "2a", 0.5984, 0, 0.8022]], "relaxed_in": "r²SCAN", "starting_structure": "a calculated one from the Alexandria database"}, "ground_state": {"method": "r²SCAN", "program": "our DFT code", "energy_above_hull_meV_per_atom": 65, "magnetic_order": "ferromagnetic"}, "run_times": {"this_property": ["Our DFT code, r²SCAN single point with Bader charges (5 atoms, 1,620 k-points, spin-polarised): 73 s on 16 vCPUs (AMD EPYC)."]}}